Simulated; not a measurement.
{"material": "amorphous La₂Hf₂O₇", "defect": "B in place of Hf", "method": "These results are calculated by density functional theory, in the hybrid HSE06 unless a key names another functional. The film is modelled by 6 periodic cells, with no surface, which were chosen from 8 for a low energy and a wide gap. First the learned potential PET-MAD-S 1.6 quenched them from the melt at about 80 K/ps, with springs to keep hot anions from pairing. r²SCAN then aged each by keeping whichever of over 100 local disturbances lowered it, and r²SCAN+rVV10 relaxed it to zero stress. Plain r²SCAN then relaxed its atoms once more. Each site is a random Hf atom of a cell. The film only relaxes about the defect, and isn't melted or annealed with it, so an impurity that was there during growth may be bonded otherwise. Our plane-wave PAW DFT code relaxed each charge at fixed volume and spin, first in r²SCAN (500 eV) from distorted starts and from the neighbouring charges' structures, and then in HSE06 (450 eV) from the best of those, at Γ. Spin–orbit coupling and zero-point motion are left out. Charged cells have Kumagai and Oba's correction, and vertical levels that of Gake et al., both in our own code, with the film's dielectric constants from perturbation theory in r²SCAN, at Γ in one to three of its cells.", "known_error": "In our tests, mostly on vacancies, H and main-group guests in oxides and nitrides, a site's thermodynamic level in HSE06 moved by 0.05 eV in VASP at the same structures (root mean square), by 0.2 in a cell four times as large, and by 0.2 with 60% more starts, which moved a mean of six sites by 0.1. Most hardly moved, and a few by 1 eV or more. Those starts moved HSE06's vertical levels by 0.4 eV, and formation energies in both HSE06 and r²SCAN by 0.2, apart from two sites in Si₃N₄. Where we compared them, HSE06's gaps of such cells lay from about 1.5 eV under measured ones (SiO₂ and AlN) to about 1 over (Nb₂O₅), so whether a level near an edge is in a real film's gap isn't settled.", "check_against_measurements": "In HSE06, eleven vertical levels in amorphous oxides were 0.9 eV from measured absorption, photoemission and detrapping energies (root mean square), which misses our bar of 0.6, though an absorption also has the attraction that these leave out. The error in a change was 1.2 eV, against 2.1 for predicting none. HSE06's thermodynamic levels in two silicate glasses failed against redox potentials in melts: under 80% of pairs were in order, and changes were worse than predicting none. A melt compensates each charge and these cells don't, and the errors follow the defect's charge, by about 1 eV for each unit.", "definitions": "A level is the Fermi level at which two relaxed charges are equal in energy, whatever barrier lies between them. A vertical level keeps the atoms of its first charge, and has no attraction between electron and hole. Each method's edges are its own highest filled and lowest empty levels of the same cell with nothing added. They can be tail states, and they and the film's own traps can lie on the miscoordinated atoms that a fast quench leaves. U is the level at which a charge gains an electron less that at which it loses one. It is given only at sites where every carrier is on or beside the defect, and the spin on the B changes in both steps with no bond between anions made or broken, so its mean needn't be the difference of the mean levels. A carrier counts as spread if under about half of it lies in a sphere of 15 atoms' volume. So small a cell can't hold a shallow, hydrogen-like state. A state with no unpaired electron is spin-restricted. Each method has its own state of each charge, which is the lowest that it found, except that one with a spread carrier has to be 0.7 eV lower to count, and one with a carrier trapped elsewhere 0.5 eV. Charges that weren't tried can be lower, as the film itself can trap further carriers. A bond is any contact within 0.45 Å of the covalent radii's sum that no third atom bridges at over 80°. Formation energies have the Fermi level at the method's own valence edge, and exchange atoms with α-rhombohedral B and hcp Hf. They leave out what the glass itself gained, where undoing the defect shows a gain. If the B held all the change, its formal valence would be the charge plus 4. An atom's spin or share is that in its Voronoi cell.", "charges_tried": ["0", "−1"], "site": "2 of 6", "place_angstrom": [4.91, 8.23, 5.99], "bonds_of_the_Hf_that_was_there_in_r2scan": "O at 2.04, O at 2.06, O at 2.08, O at 2.10, O at 2.16, O at 2.26 Å", "the_host_cells_atoms_by_number_of_bonds_in_r2scan": {"Hf": {"5": 1, "6": 17, "7": 2}, "La": {"6": 1, "7": 10, "8": 9}, "O": {"3": 13, "4": 55, "5": 2}}, "structure_before_relaxing_made_from_the_r2scan_host": {"lattice_angstrom": [[11.857, -0.414, -0.099], [-0.416, 11.596, -0.217], [-0.102, -0.222, 11.508]], "positions_angstrom": {"Hf1": [1.47, 8.93, 4.31], "Hf2": [7.55, 11.41, 9.26], "Hf3": [2.29, 0.39, 5.08], "Hf4": [8.25, 9.56, 6.83], "Hf5": [11.11, 3.63, 7.07], "Hf6": [2.68, 2.45, 7.59], "Hf7": [8.72, 3.78, 10.34], "Hf8": [5.84, 8.78, 2.05], "Hf9": [3.91, 6.33, 3.32], "Hf10": [2.47, 0.66, 10.66], "Hf11": [2.04, 5.89, 6.21], "Hf12": [1.35, 3.38, 4.1], "Hf13": [3.97, 5.89, 11.33], "Hf14": [1.48, 6.65, 9.42], "Hf15": [10.89, 9.5, 9.53], "Hf16": [10.26, 7.0, 11.41], "Hf17": [7.69, -0.51, 4.3], "Hf18": [4.22, 3.43, 1.7], "Hf19": [9.77, 8.72, 3.21], "La20": [5.21, -0.06, 6.84], "La21": [10.74, 7.18, 7.08], "La22": [10.96, 1.38, 10.07], "La23": [7.7, 6.03, 5.31], "La24": [7.95, 2.4, 7.23], "La25": [4.32, 0.1, 2.28], "La26": [1.73, 8.95, 0.97], "La27": [7.31, 5.66, 1.47], "La28": [10.96, 5.64, 3.89], "La29": [11.07, 0.12, 6.3], "La30": [4.85, 9.31, 10.22], "La31": [5.19, 2.8, 4.82], "La32": [0.51, 0.69, 2.02], "La33": [8.5, 10.74, 0.86], "La34": [9.25, 2.46, 13.62], "La35": [2.11, 9.68, 7.72], "La36": [7.42, 7.18, 9.24], "La37": [0.96, 4.46, 0.63], "La38": [5.74, 2.06, 10.44], "La39": [5.1, 4.9, 7.87], "O40": [9.47, 7.31, 1.72], "O41": [0.18, 6.56, 11.34], "O42": [2.83, 4.45, 7.37], "O43": [2.36, 5.15, 4.14], "O44": [7.68, 3.36, 12.08], "O45": [3.18, 9.29, 5.47], "O46": [6.01, 6.85, 7.01], "O47": [8.44, 7.58, 7.09], "O48": [0.46, 4.56, 5.57], "O49": [6.06, 12.42, 8.31], "O50": [9.37, 10.76, 10.06], "O51": [0.77, 7.41, 5.57], "O52": [10.29, 9.56, 7.52], "O53": [0.75, -0.14, 9.64], "O54": [4.74, 2.51, 7.17], "O55": [2.75, 0.4, 7.08], "O56": [2.85, 7.63, 10.77], "O57": [10.05, 2.2, 6.11], "O58": [8.96, -0.02, 7.62], "O59": [8.43, 0.64, 2.88], "O60": [0.64, 10.4, 5.58], "O61": [9.88, 5.11, 6.14], "O62": [6.47, 9.71, 5.75], "O63": [8.68, 4.9, 3.2], "O64": [0.57, 1.38, 4.38], "O65": [9.73, 7.69, 9.58], "O66": [5.12, 4.34, 0.11], "O67": [0.5, 8.48, 9.04], "O68": [8.51, 1.71, 10.03], "O69": [-0.65, 9.48, 0.07], "O70": [7.18, 9.48, 8.64], "O71": [-0.2, 3.97, 2.82], "O72": [-0.09, 8.36, 3.09], "O73": [9.03, 10.28, 4.98], "O74": [2.38, 5.06, 10.33], "O75": [3.85, 6.52, 5.47], "O76": [6.32, 11.29, 10.86], "O77": [8.59, 5.75, 10.93], "O78": [9.68, 7.43, 4.75], "O79": [12.14, 5.31, 7.94], "O80": [10.36, 10.38, 2.35], "O81": [3.57, -0.82, 9.81], "O82": [5.65, 10.54, 3.06], "O83": [0.52, 2.46, 7.78], "O84": [4.5, 9.31, 7.7], "O85": [6.87, 8.73, 0.28], "O86": [2.62, 2.49, 5.44], "O87": [9.87, 3.48, 8.65], "O88": [2.58, 7.15, 7.83], "O89": [4.27, 9.59, 1.01], "O90": [10.33, 0.79, 12.39], "O91": [1.82, 11.26, 0.56], "O92": [6.94, 0.99, 5.46], "O93": [1.8, 10.71, 3.19], "O94": [10.45, 3.43, 11.41], "O95": [7.0, 3.92, 9.13], "O96": [7.82, 9.27, 2.79], "O97": [5.08, 6.91, 1.48], "O98": [4.06, 1.74, 0.41], "O99": [5.15, 4.68, 3.15], "O100": [6.73, 4.14, 6.11], "O101": [5.57, 7.63, 3.92], "O102": [2.45, 2.71, 2.51], "O103": [5.44, 2.16, 2.59], "O104": [2.64, 7.91, 2.95], "O105": [3.31, 2.07, 9.43], "O106": [3.05, 5.3, 1.53], "O107": [5.27, 6.45, 9.89], "O108": [12.99, 1.82, -0.18], "O109": [3.8, 12.15, 4.46], "B110": [4.91, 8.23, 5.99]}}, "gap_in_hse06_ev": 5.18, "gap_in_r2scan_ev": 4.05, "levels": [{"charges": "0/−1", "above_valence_edge_in_hse06_ev": 0.92, "below_conduction_edge_in_hse06_ev": 4.26, "above_valence_edge_in_r2scan_ev": 0.28, "notes_on_hse06": ["Here a carrier lies mainly on the film's atoms beyond the defect's first neighbours at charge 0, in a trap that the film has anyway or that the defect made."]}], "states_in_hse06": [{"charge": "0", "unpaired_electrons": 1, "carriers": "some trapped elsewhere in the film", "lowest_of_the_charges_tried_at_fermi_levels": "below 0.92 eV", "formation_energy_in_r2scan_ev": 5.53, "bonds_of_the_added_B": "O at 1.37, O at 1.39, O at 1.43 Å", "atoms_with_most_spin": [{"atom": "O54", "spin": 0.82, "from_the_added_atom_angstrom": 5.6, "bonds": "Hf at 2.20, La at 2.53, La at 2.72, La at 2.96 Å"}], "other_minima": [{"uncorrected_energy_over_this_in_hse06_ev": 0.53, "unpaired_electrons": 1, "carriers": "on or beside the defect"}, {"uncorrected_energy_over_this_in_hse06_ev": 0.6, "unpaired_electrons": 1, "carriers": "on or beside the defect"}], "unpaired_electrons_tried_in_either_method": [1], "starts": {"HSE06": 3, "r²SCAN": 12}, "largest_force_ev_per_angstrom": 0.036, "relaxed_positions_of_atoms_that_moved_over_0.15_angstrom": {"Hf5": [11.0, 3.76, 7.02], "Hf6": [2.44, 2.44, 7.59], "Hf8": [6.11, 8.77, 2.12], "Hf9": [4.08, 6.4, 3.32], "Hf12": [1.43, 3.51, 4.17], "Hf16": [10.2, 6.83, 11.37], "Hf17": [7.84, -0.44, 4.25], "Hf19": [10.25, 9.24, 3.73], "La20": [5.35, -0.46, 6.57], "La23": [7.51, 6.17, 5.31], "La26": [1.58, 8.95, 1.05], "La28": [10.68, 5.78, 3.69], "La29": [11.23, 0.23, 6.47], "La30": [4.85, 9.27, 10.4], "La32": [0.68, 0.85, 2.01], "La33": [8.76, 10.66, 0.9], "La39": [5.08, 4.83, 8.08], "O40": [9.62, 6.68, 1.66], "O43": [2.68, 5.2, 4.39], "O45": [2.65, 10.09, 5.58], "O46": [5.71, 6.86, 7.1], "O49": [6.01, 12.34, 8.19], "O51": [0.9, 7.59, 5.74], "O54": [4.55, 2.09, 7.09], "O55": [1.89, 0.49, 7.04], "O59": [8.53, 0.7, 2.77], "O60": [-0.01, 10.33, 4.99], "O62": [6.74, 9.95, 5.67], "O63": [8.52, 4.82, 3.36], "O64": [0.67, 1.52, 4.35], "O69": [-0.79, 9.34, 0.07], "O71": [-0.11, 4.1, 2.84], "O73": [9.2, 10.53, 5.04], "O75": [3.86, 7.08, 5.65], "O77": [8.47, 5.73, 10.79], "O80": [10.61, 10.42, 2.21], "O81": [3.65, -0.86, 9.68], "O83": [0.42, 2.65, 7.95], "O84": [4.42, 8.88, 7.26], "O85": [7.07, 8.72, 0.34], "O87": [9.7, 3.58, 8.57], "O88": [2.62, 7.08, 8.0], "O89": [4.48, 9.59, 1.06], "O95": [6.86, 3.72, 9.17], "O96": [8.1, 9.42, 2.87], "O100": [6.55, 4.19, 6.25], "O101": [6.04, 7.28, 3.64], "B110": [4.65, 7.66, 6.69]}}, {"charge": "−1", "unpaired_electrons": 0, "lowest_of_the_charges_tried_at_fermi_levels": "above 0.92 eV", "formation_energy_in_r2scan_ev": 5.81, "correction_included_in_hse06_ev": 0.32, "bonds_of_the_added_B": "O at 1.37, O at 1.39, O at 1.42 Å", "unpaired_electrons_tried_in_either_method": [0], "starts": {"HSE06": 1, "r²SCAN": 8}, "largest_force_ev_per_angstrom": 0.043, "relaxed_positions_of_atoms_that_moved_over_0.15_angstrom": {"Hf8": [6.1, 8.76, 2.11], "Hf9": [4.09, 6.36, 3.24], "Hf12": [1.42, 3.51, 4.15], "Hf16": [10.2, 6.79, 11.34], "Hf17": [7.84, -0.45, 4.26], "Hf19": [10.27, 9.25, 3.76], "La20": [5.35, -0.49, 6.55], "La23": [7.54, 6.19, 5.28], "La26": [1.56, 8.9, 1.03], "La28": [10.71, 5.78, 3.7], "La29": [11.26, 0.26, 6.5], "La30": [4.83, 9.25, 10.38], "La32": [0.67, 0.85, 2.02], "La33": [8.78, 10.64, 0.92], "La38": [5.43, 1.89, 10.08], "La39": [5.12, 4.78, 7.96], "O40": [9.64, 6.68, 1.64], "O43": [2.69, 5.2, 4.37], "O44": [7.76, 3.42, 12.2], "O45": [2.66, 10.07, 5.57], "O46": [5.74, 6.88, 7.04], "O49": [6.07, 12.24, 8.11], "O51": [0.87, 7.6, 5.71], "O54": [4.66, 2.48, 7.32], "O55": [1.99, 0.5, 7.04], "O58": [9.09, 0.05, 7.76], "O60": [0.01, 10.35, 5.0], "O62": [6.76, 9.94, 5.69], "O63": [8.57, 4.85, 3.37], "O64": [0.66, 1.53, 4.34], "O66": [5.01, 4.26, -0.03], "O69": [-0.83, 9.32, 0.08], "O71": [-0.12, 4.11, 2.82], "O73": [9.21, 10.55, 5.06], "O75": [3.85, 7.1, 5.65], "O76": [6.09, 11.26, 10.73], "O77": [8.47, 5.71, 10.76], "O80": [10.62, 10.41, 2.22], "O81": [3.65, -0.84, 9.66], "O83": [0.46, 2.65, 7.86], "O84": [4.43, 8.88, 7.27], "O85": [7.08, 8.73, 0.35], "O87": [9.72, 3.48, 8.59], "O89": [4.48, 9.58, 1.06], "O91": [1.8, 11.12, 0.48], "O95": [6.89, 3.7, 9.14], "O96": [8.11, 9.41, 2.89], "O101": [6.03, 7.27, 3.6], "O102": [2.41, 2.86, 2.45], "O105": [3.13, 1.99, 9.39], "B110": [4.66, 7.67, 6.67]}}]}